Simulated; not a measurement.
{"formula": "Na2RuF6", "space_group": "P4_2/mnm", "property": "effective masses", "method": {"name": "r²SCAN without spin–orbit coupling or phonons, as the bare bands' conductivity masses, averaged over each edge's carriers at 300 K", "program": "The DFT code and BoltzTraP2 26.3.1"}, "notes": ["A carrier's mass is the harmonic mean over directions.", "The distance to the next band is the least at one k-point, among the states within 0.1 eV of the edge.", "The masses are averaged over magnetic domains.", "The moments are held in their order, which a real crystal may have lost at 300 K. Another order, even of nearly the same energy, can halve or double a heavy mass.", "Values are capped at 50 mₑ. A heavier mass is only rough, and the interpolation's noise can make it far too light.", "The remaining notes are on the crystal's structure and ground state.", "r²SCAN can choose the wrong magnetic order, or give one to a crystal that really has none."], "caution": "Some of these results are doubtful; see the notes after them.", "values": {"electron_mass_mₑ": "over 50", "electron_masses_by_direction_mₑ": {"in the ab plane": "over 50", "along c": "over 50"}, "electron_density_of_states_mass_mₑ": 30, "effective_density_of_conduction_states_at_300_K_per_cm3": 4.1e+21, "distance_to_the_next_conduction_band_of_its_spin_eV": 0.0, "hole_mass_mₑ": "over 50", "hole_masses_by_direction_mₑ": {"in the ab plane": "over 50", "along c": "over 50"}, "hole_density_of_states_mass_mₑ": 30, "effective_density_of_valence_states_at_300_K_per_cm3": 4.2e+21, "distance_to_the_next_valence_band_of_its_spin_eV": 0.0}, "structure": {"cell": {"a": 4.972, "c": 10.046}, "sites": [["Na", "4e", 0, 0, 0.3332], ["Ru", "2a", 0, 0, 0], ["F", "4f", 0.2691, 0.2691, 0], ["F", "8j", 0.3151, 0.3151, 0.3557]], "relaxed_in": "r²SCAN", "starting_structure": "a calculated one from the Alexandria database"}, "ground_state": {"method": "r²SCAN", "program": "dft", "energy_above_hull_meV_per_atom": 0, "magnetic_order": "antiferromagnetic", "kind_of_order_is_decided_in_this_method": false}, "notes_on_the_results": {"notes": ["Electrons: 220 mₑ in the ab plane and 600 along c, with a harmonic mean of 270. Their density-of-states mass, with all bands and valleys, is 29.9 mₑ. At the edge's own wavevector, the next band of its spin lies 0.01 eV higher. Among the states within 0.1 eV of the edge, that vertical distance falls to zero.", "Holes: 250 mₑ in the ab plane and 180 along c, with a harmonic mean of 220. Their density-of-states mass, with all bands and valleys, is 30.2 mₑ. At the edge's own wavevector, the next band of its spin lies 0.04 eV lower. Among the states within 0.1 eV of the edge, that vertical distance falls to zero.", "The gap of these bands, 0.77 eV, is well under HSE06's, 2.66, so their edges may be other states than the real ones, or have other shapes.", "The magnetic cell is twice as large as the crystal's primitive cell. That folds the bands, so the next band can be the same one, brought from another wavevector.", "The remaining notes are on the crystal's structure and ground state.", "The magnetic order is undecided, since the lowest states are too close to rank with confidence.", "Without a U, the gap in r²SCAN of a compound with moments on an open d shell can be several times too narrow.", "The ground state leaves out spin–orbit coupling, which is strong on Ru, and can change or remove the moments, and with them the order and any gap."], "on_the_method": {"known_error": "We have no test on magnets or on bands as narrow as its electrons' and holes', whose masses depend strongly on the functional, and whose real carriers often hop as small polarons."}}, "run_times": {"this_property": ["r²SCAN single point with band energies, 4 runs (36 atoms, 96 k-points, spin-polarised): from 19 s (bands at 27 k-points) to 5.4 min (bands at 320 k-points) on 16 vCPUs, summing to 10 min.", "BoltzTraP2, band interpolation and Boltzmann transport (36 atoms, 12 bands, 27 irreducible k-points): 5 s on 4 vCPUs (AMD EPYC).", "Together these used 2.7 vCPU-hours."]}}